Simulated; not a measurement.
{"step": "(CH3)3CNH2* → CH3C(CH2)(CH3)NH2* + H*", "covered_by": "F*, 10 in the cell, or 9.9 a nm²", "face": "Rh(111)", "about": "Part of a network of reactions for the thermal atomic layer deposition of Rh on itself. The slab was cut from the crystal at rev-vdW-DF2's lattice (a = 3.811 Å), and is 6.6 Å thick, with its lowest 50% of atoms held. In rev-vdW-DF2's tests of this slab with Cl, CO and an adatom, a finer k-mesh than the energies' moved an energy of adsorption by up to 0.01 eV (0.6%), a wider cell (where the site was the same) by 0.04 eV (2.1%), and more held layers by 0.06 eV (3.0%), where the percentages are of those energies' mean size. The clean slab has no moment in rev-vdW-DF2, but r²SCAN+rVV10 has a magnetic state that is 3 meV an atom lower, which isn't used.", "method": "Plane-wave PAW DFT in our DFT code. rev-vdW-DF2 made the structures and vibrations, from starts that learned potentials proposed, and r²SCAN+rVV10, optB88-vdW and RPBE are single points on those structures. optB88-vdW is close kin to rev-vdW-DF2, so their agreement shows little. RPBE has no dispersion, so it binds large fragments too weakly, to the slab and to each other. A star marks what is adsorbed. Energies are electronic, with no zero-point energy unless they say so. PET-MAD ran with D3 dispersion. The slab is Rh64, with its lowest 32 atoms held, in a cell of 1.01 nm² by 25 Å, with a dipole correction. Its k-mesh is 2×2 shifted for structures and 3×3 shifted for energies, which are extrapolated from a Gaussian smearing of 0.2 eV. Each energy had a search for lower electronic states. rev-vdW-DF2's also tested for a magnet, and the other methods have spin only where it found one. In a bond or a structure the slab's atoms are marked (s) and the layer's (l), and z is from the slab's highest atom under the layer alone. Atoms count as bonded within 1.22 times the sum of their covalent radii plus 0.1 Å, and hollows of different stacking aren't told apart. Wavenumbers are with the slab held still, so by the reduced mass the stretch of a bond to one of its atoms is too low, by up to about half where that atom is much the lighter. The layer is held still too, so the stretch of a heavy atom's bond to one of its light atoms can be several times too low. The layer's copies are spectators, and whatever the equation names is added to them. Every structure has that same count, which stay whole on the slab but are arranged anew, and its energy is taken against the layer alone, as its own search arranged it, which needn't be the lowest way. What is added can squeeze the spectators into the rest of a small cell, which can cost more than on a wide face at this coverage. Only a metal atom that is added, bare or in a complex, may bond to spectators, and not if one of its ligands is their like. Any other bond to one counts as another species, and so as another step. Whether such a layer would form, or last at a process's temperature, isn't tested here. Each reactant and product is at its lowest found, in a cell of its own with the whole layer.", "the_layer_alone_in_rev-vdW-DF2": {"copies_by_their_bonds": {"F to 2 Rh": 4, "F to 1 Rh": 3, "F to 3 Rh": 3}}, "search": "The learned potential PET-MAD began 18 scans and 40 guesses with the bonds half made, tried tops in 64 further arrangements of the spectators, and refined the lowest. DFT tried 3 of its lowest paths, and a lower one may exist. Moves between sites, of the spectators too, are taken to be faster than the step.", "known_errors": ["Against 15 barriers of small molecules on Ru, Rh, Ir and NiAl, derived from measurements (three are those of functionals that match molecular beams, one of them RPBE), the mean absolute error was 0.41 eV (46% of the mean size) in rev-vdW-DF2, 0.50 (55%) in r²SCAN+rVV10, 0.35 (39%) in optB88-vdW and 0.16 (18%) in RPBE. On average rev-vdW-DF2 put the 7 from the gas 0.56 eV (77%) too low, the 5 splittings on the surface 0.29 eV (31%) too low and the 3 recombinations 0.28 eV (22%) too high. In rev-vdW-DF2, 29 differences between them of over 0.2 eV (0.87 on average) were 58% off, and 86% had the right sign. So rev-vdW-DF2 missed our pass mark (0.2 eV and 25%, with differences under 50% off and 85% right in sign). RPBE met it. Trends between faces are barely tested. No measured case had a halogen, a precursor or a large ligand, or was on Mo or a silicide.", "That check is of clean faces. Among spectators only two values were checked, water's binding among O on Ru and CO's barrier to burning among O on Rh (with 0.44 of a layer, against the measured 0.5), and the mean absolute error was 0.18 eV (20% of the mean size) in rev-vdW-DF2, 0.33 (37%) in r²SCAN+rVV10, 0.18 (21%) in optB88-vdW and 0.27 (30%) in RPBE. These are too few for a pass.", "A lower arrangement may exist. A fragment that is no step's reactant has seldom had such a start.", "Of 161 random states and tops on covered faces, a search twice as long from another seed found one lower by over 0.1 eV for 29 (18%), by 1.12 eV at most, and only a higher one for 25. It found one for 1 of the 2 that had none.", "In 14 random cases with no spin in the narrower cells, VASP's r²SCAN+rVV10 gave the saddles' heights over their two ends within 0.008 eV of this program's on average (1.0% of their mean size), and 0.04 eV at worst."], "outcome": "The top is a saddle that was converged on DFT's forces, with a negative curvature along its mode. DFT relaxations from its two sides gave the structures before and after it. Those could stop at 0.05 eV/Å, so either may be a shelf and no true minimum.", "top_above_the_reactants_eV": {"covered": {"rev-vdW-DF2": 0.58, "r²SCAN+rVV10": 0.57, "optB88-vdW": 0.7, "RPBE": 1.02, "range": "0.45 eV, 63% of their mean size (0.13 eV without RPBE)"}, "clean": {"rev-vdW-DF2": 0.64, "r²SCAN+rVV10": 0.6, "optB88-vdW": 0.75, "RPBE": 0.92}}, "top_above_the_free_molecule_eV": {"covered": {"rev-vdW-DF2": -1.81, "r²SCAN+rVV10": -2.09, "optB88-vdW": -1.82, "RPBE": 0.13, "range": "2.22 eV, 152% of their mean size (0.28 eV without RPBE)", "signs": "differ, but only by RPBE's"}, "clean": {"rev-vdW-DF2": -0.8, "r²SCAN+rVV10": -1.06, "optB88-vdW": -0.75, "RPBE": 0.6}}, "rise_of_the_top_from_the_clean_face_eV": {"rev-vdW-DF2": -1.01, "r²SCAN+rVV10": -1.03, "optB88-vdW": -1.07, "RPBE": -0.47, "range": "0.60 eV, 67% of their mean size (0.06 eV without RPBE)", "signs": "agree"}, "rates": {"about": "By transition-state theory, at kT/h over the highest in free energy of the top and the two sides, with no tunnelling, diffusion or count of equivalent paths. Where two fragments meet, a constant is per site, and is to be multiplied by both coverages. The adsorbate's atoms vibrate harmonically on a rigid slab, with imaginary modes and those under 50 cm⁻¹ raised to that, which understates the entropy of what is loosely bound. They leave out the layer's own vibrations and the entropy of its arrangements. The products apart have no energy here, so no rise to them is counted.", "°C": [200, 300, 400], "forward": {"rev-vdW-DF2_zero_point_change_to_the_top_eV": -0.18, "rev-vdW-DF2_prefactor_over_the_top_at_300_°C_per_s": "2.1e+12", "log10_rate_constant_per_s": {"rev-vdW-DF2": [8.1, 8.9, 9.4], "r²SCAN+rVV10": [8.2, 9.0, 9.5], "optB88-vdW": [6.7, 7.7, 8.5], "RPBE": [3.3, 4.9, 6.1], "range": [4.9, 4.1, 3.4], "range_without_RPBE": [1.5, 1.3, 1.0]}}, "from_the_gas": {"about": "Of an ideal gas that is trapped at every collision, and then either leaves or takes this step, on 15 sites a nm². It assumes a free way to where the path begins, which may be a ready hole in the layer, so the real chance may be orders of magnitude lower.", "collisions_per_site_and_s_at_10_Pa": [9400.0, 8600.0, 7900.0], "log10_chance_per_collision_if_the_way_in_is_free": {"rev-vdW-DF2": [0.0, 0.0, 0.0], "r²SCAN+rVV10": [0.0, 0.0, 0.0], "optB88-vdW": [0.0, 0.0, 0.0], "RPBE": [-6.4, -6.3, -6.1], "range": [6.4, 6.3, 6.1], "range_without_RPBE": [0.0, 0.0, 0.0]}}}, "in_rev-vdW-DF2": {"apart": {"(CH3)3CNH2*": "N to 1 Rh", "H*": "H to 3 Rh"}, "along_the_path": {"before": {"eV_against_the_top_on_the_structures_mesh": -0.53, "parting_C1–H4_Å": 1.14, "bonded": "H to 1 Rh; N to 1 Rh"}, "top": {"eV_against_the_top_on_the_structures_mesh": 0.0, "parting_C1–H4_Å": 1.64, "bonded": "C to 1 Rh; H to 1 Rh; N to 1 Rh"}, "after": {"eV_against_the_top_on_the_structures_mesh": -0.17, "parting_C1–H4_Å": 2.21, "bonded": "C to 1 Rh; H to 3 Rh; N to 1 Rh"}}, "at_the_top": {"bonds_to_the_slab_Å": {"C1–Rh(s)": [2.22], "H4–Rh(s)": [1.66], "N14–Rh(s)": [2.1]}, "own_bonds_Å": {"C1–C5": 1.52, "C5–C6": 1.54, "C5–C10": 1.52, "C5–N14": 1.5}, "bader_charge_e": 0.54, "bader_charges_e": {"C1": -0.16, "C5": 0.32, "C6": 0.01, "C10": 0.02, "N14": -0.96}, "work_function_eV": {"the_layer_alone": 7.8, "with_it": 6.25}, "wavenumbers_cm-1": "831i 83 124 153 165 229 238 241 289 372 401 417 439 527 587 701 743 785 862 898 932 979 1040 1072 1113 1148 1185 1237 1307 1344 1355 1366 1384 1416 1438 1446 1505 1690 2774 2947 2962 2990 3020 3021 3036 3050 3189 3250", "to_the_nearest_spectators_Å": ["H16–F(l) 1.97", "H15–F(l) 2.02", "H15–F(l) 2.03"], "structure_Å": "C1 0.00 0.00 2.26; H2 0.15 -1.09 2.27; H3 0.87 0.49 2.73; H4 0.17 1.19 1.14; C5 -1.30 0.44 2.91; C6 -1.36 -0.23 4.30; H7 -0.51 0.10 4.92; H8 -2.29 0.05 4.82; H9 -1.32 -1.33 4.21; C10 -1.36 1.95 3.07; H11 -2.27 2.28 3.60; H12 -1.40 2.48 2.09; H13 -0.47 2.32 3.59; N14 -2.50 -0.04 2.14; H15 -2.65 -1.05 2.32; H16 -3.36 0.45 2.43; Rh(s) 0.07 -0.04 0.04; Rh(s) -2.58 0.00 0.04; F(l) -5.23 0.19 1.88; F(l) -1.39 -2.56 1.89; F(l) -4.09 -2.42 1.90"}}, "doubts": ["The barrier to getting through the layer from the gas has no estimate here, and may be what limits this step."], "run_times": ["a search for a fragment's layers with the learned potential PET-MAD (88 atoms): 1,709 s on 16 vCPUs (AMD EPYC).", "anneals by molecular dynamics, and relaxations with a learned potential, and not DFT (74 atoms): 104 s on one shared H100.", "relaxations with a learned potential, and not DFT (74 atoms): 1 s on one shared H100.", "rev-vdW-DF2 relaxation of a slab in our DFT code, 4 runs (74 atoms): 43 to 80 s each on 16 vCPUs (AMD EPYC).", "rev-vdW-DF2 single point on a slab in our DFT code, with a search for lower electronic states, 4 runs (74 to 90 atoms): 21 to 682 s each on 16 vCPUs (AMD EPYC, Intel Xeon).", "a search for a fragment's poses with the learned potential PET-MAD (80 atoms): 501 s on 16 vCPUs (AMD EPYC).", "a search for a step's saddles with the learned potential PET-MAD, 2 runs (80 to 90 atoms): 1,163 to 1,353 s each on 16 vCPUs (AMD EPYC, Intel Xeon).", "a search for a fragment's poses among spectators with the learned potential PET-MAD (90 atoms): 445 s on 16 vCPUs (AMD EPYC).", "rev-vdW-DF2 search for a saddle and its ends in our DFT code, with the learned potential PET-MAD choosing the steps (90 atoms): 1,104 s on 16 vCPUs (Intel Xeon).", "r²SCAN+rVV10 single point on a slab in our DFT code, with a search for lower electronic states, 2 runs (74 to 90 atoms): 286 to 402 s each on 16 vCPUs (Intel Xeon).", "optB88-vdW single point on a slab in our DFT code, with a search for lower electronic states, 2 runs (74 to 90 atoms): 98 to 104 s each on 16 vCPUs (AMD EPYC, Intel Xeon).", "RPBE single point on a slab in our DFT code, with a search for lower electronic states, 2 runs (74 to 90 atoms): 77 to 83 s each on 16 vCPUs (Intel Xeon).", "rev-vdW-DF2 force constants of an adsorbate by finite differences in our DFT code, 3 runs (90 atoms): 658 to 1,189 s each on 16 vCPUs (Intel Xeon)."]}